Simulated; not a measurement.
{"film": "amorphous In–Ga–Zn oxide (In:Ga:Zn = 2:3:1)", "defect": "one H in an oxygen vacancy", "method": "Plane-wave PAW DFT in VASP 6.6.1, with the potentials In_d, Ga_d_GW, Zn, O and H, at 450 eV, in a periodic amorphous cell of about 72 metal atoms, made self-consistent at the one k-point (¼, ¼, ¼). Each run begins with a rough one in PBEsol, which in a charged cell gives a BRMIX warning, as it starts from neutral atoms. Every run is a single point at a structure that r²SCAN relaxed in our DFT code, in a cell that a learned potential had quenched. A defect's structure is a minimum from a search about one site. It needn't be the lowest there, nor its charge the stable one. The cell has one defect for about 100 O, and a uniform background cancels any charge. Its O are matched to the perfect film's by the least movement, which also names any vacant site, and a distance from the defect is from the nearest of that site and its H. r²SCAN and LAK are meta-GGAs, and HSE06 is a screened hybrid. A shift is a core electron's binding energy, as XPS sees it, less its element's mean in the perfect cell. An initial-state shift has no hole, and is that of the depth of r²SCAN's 1s level, for the metals too. A shift with the hole comes from the cost in total energy of taking an electron from one atom's O 1s, In 3d, Ga 2p or Zn 2p shell and out of the cell, while the valence electrons relax, without spin, and the atoms and the other core electrons are held. That cost less the 1s level's depth is set against its mean over eight O, or two atoms of that metal, drawn at random from the perfect cell, and the difference is added to the initial-state shift. A defect's cell is aligned with the perfect one on the levels of the half of the atoms that lie furthest from the defect. The atoms described are any hydroxyl's O, the nearest metal to any H on metal and, where electrons are trapped, the nearby metal or pair of metals whose spheres gain most s electrons in r²SCAN. Beside an H, those must also match the metals that hold the electrons in our DFT code. If that leaves no O or no metal, the most changed one is added, which is that within 4 Å whose 1s level the defect moves most, up or down. In, Ga and Zn count as bonded to O within 2.65, 2.35 and 2.5 Å, and to H within 2.45, 2.2 and 2.25, and H to O within 1.3.", "film's_making": "The film is modelled by 8 cubic, periodic and stoichiometric cells of 174 atoms, with no surface and no hydrogen of their own. A learned potential cooled each from a melt, at 10 K/ps from 1,900 to 700 K, at no pressure. r²SCAN relaxed the cells to zero pressure, though a cube keeps a shear stress of about 1 GPa, and aged them: it put a vacancy (neutral, and +2) or a proton at each O, or a hydride beside each metal atom, relaxed, undid that and relaxed again, and kept any form that was over 0.04 eV lower with no O–O or metal–metal bond. A wider search can still find lower ones. A sputtered or ALD film isn't made so, and its structure may differ.", "known_errors": "An initial-state shift can have the wrong sign beside a defect: in our first 450 or so defects, r²SCAN's hole added 0.4 to 1.0 eV at a hydroxyl, and took 0.3 to 1.0 eV from a metal with trapped electrons, 0.2 ± 0.1 from a hydride's metal and 0.1 ± 0.2 from an O beside a vacancy. Beside a charged defect that was alone, with no free carriers, the shifts would be roughly 0.2 eV higher for each positive charge and lower for each negative one, which can be 100% of them, and that isn't added. The few drawn atoms leave the zero of the shifts with a hole unsure by about 0.04 eV, or 8% of a shift of 0.5 eV. In five defects' cells, a cutoff of 600 eV or four k-points moved r²SCAN's shifts by at most 0.01 eV, or 2% of their mean size. Between gases, such shifts were within about 5% of those of PySCF with all electrons, though each metal had only two or three gases. No larger cell was tried, and no second code has repeated a film.", "lab_check": "Against hydroxyls' measured O 1s shifts in eight crystalline hydroxides and oxyhydroxides, r²SCAN's were 14% (0.16 eV) off on average, mostly too small, which passes our bar of 25%. LAK's and HSE06's were 12% off. In amorphous InGaZnO₄, ZnGa₂O₄ and ZnAl₂O₄, seven separations of O 1s from a metal's line, less the same in that metal's own oxide, were 92% (0.23 eV) off in r²SCAN, which misses that bar, though the sources themselves scatter by 0.1 to 0.3 eV. The shifts of metal–metal bonds in GaSe and InSe had the right sign and were 33% too small, but are too few for a test. No shift at a vacancy or a hydride was checked.", "series": "XPS shifts: single H atoms in oxygen vacancies in amorphous In–Ga–Zn oxide (In:Ga:Zn = 2:3:1)", "cell": {"name": "cell 3, site 137", "atoms_with_no_defect": "In24 Ga36 Zn12 O102", "side_Å": 12.95, "film's_density_g/cm³": 5.81}, "charge": "+1", "hydrogen_is": "H on metal", "metals_about_the_vacant_site_in_the_perfect_film": "InGaZn2", "atoms_within_4_Å_of_the_defect_or_described_below,_by_their_numbers_in_this_cell,_xyz_in_Å": "the vacant site: -0.10 -0.40 -0.07; H 173: 0.00 0.00 0.00; Zn 65: 1.39 0.86 0.24; Zn 69: -1.28 1.03 0.33; Ga 36: -0.13 -1.98 1.27; O 170: -0.97 -2.32 -0.33; In 14: -0.64 -1.55 -2.14; O 123: -2.41 -0.15 1.39; O 122: 1.57 -2.42 0.91; O 117: 0.94 2.68 -0.34; O 109: 0.19 -0.92 2.85; O 128: 1.44 1.60 2.14; O 113: 3.05 0.13 -0.13; O 97: -2.06 1.93 -1.23; O 132: 1.60 -2.09 -2.31; O 95: -1.47 2.67 1.32; In 21: -2.97 -2.03 0.35; O 164: -0.75 0.05 -3.33; O 152: -3.03 -0.99 -1.62; O 104: -1.77 -2.60 2.07; In 11: 3.38 -1.90 -0.03; Ga 31: 0.74 0.87 3.71; In 8: 0.46 3.57 1.46; Ga 30: -3.51 0.83 -1.51; O 167: 2.09 0.78 -3.28", "atoms": [{"line": "O 1s of atom 152", "is": "the most changed O within 4 Å", "neighbours_(and_how_many_O_each_metal_has)": "Ga at 1.89 Å (4 O), Ga at 1.93 Å (5 O), In at 2.23 Å (6 O), In at 2.51 Å (5 O)", "from_the_defect_Å": 3.37, "in_the_perfect_film": "Ga at 1.93 Å (5 O), Ga at 2.00 Å (5 O), In at 2.24 Å (6 O), In at 2.39 Å (6 O)", "moved_from_there_Å": 0.17, "initial-state_shift_in_r²SCAN_eV": 0.54, "of_which_the_change_from_the_perfect_film_eV": -0.28, "shift_with_the_hole_eV": {"r²SCAN": 0.43, "LAK": 0.46, "HSE06": 0.45}}, {"line": "Zn 2p of atom 65", "is": "the nearest metal to an H on metal", "neighbours": "O at 1.85, 1.96 and 2.04 Å; H at 1.65 Å; nearest metal Zn at 2.68 Å", "from_the_defect_Å": 1.65, "in_the_perfect_film": "O at 1.86, 1.95, 1.98 and 2.08 Å; nearest metal Zn at 2.85 Å", "moved_from_there_Å": 0.1, "initial-state_shift_in_r²SCAN_eV": 0.68, "of_which_the_change_from_the_perfect_film_eV": 0.69, "shift_with_the_hole_eV": {"r²SCAN": 0.22, "LAK": 0.13, "HSE06": 0.21}}], "other_atoms_within_4_Å": {"columns": "the atom (and its neighbours), its distance from the defect in Å, its initial-state shift in r²SCAN, and the change in that from the perfect film, in eV", "rows": ["Zn 69 (3 O and 1 H, was 4 O) 1.68 0.63 0.77", "Ga 36 (4 O, was 5 O) 2.06 0.50 0.27", "O 170 (In2Ga, was In2Ga2) 2.13 0.07 -0.23", "In 14 (5 O, was 6 O) 2.43 0.42 -0.05", "O 123 (In3Zn) 2.74 -0.04 0.12", "O 122 (In2Ga) 2.80 -0.22 0.16", "O 117 (InGaZn) 2.86 -0.03 0.01", "O 109 (InGa3) 2.97 0.64 0.13", "O 128 (InGa2Zn) 3.04 0.74 0.07", "O 113 (InZn2) 3.05 -0.22 0.09", "O 97 (In2GaZn, was InGaZn) 3.08 -0.25 0.07", "O 132 (InGa2, was In2Ga2) 3.28 0.65 -0.13", "O 95 (In2Zn2) 3.32 -0.23 0.12", "In 21 (6 O) 3.33 -0.25 -0.36", "O 164 (In2Ga) 3.36 0.06 0.21", "O 104 (In2Ga2) 3.49 0.01 -0.01", "In 11 (4 O, was 5 O) 3.79 0.40 0.03", "Ga 31 (5 O) 3.88 0.26 0.06", "In 8 (6 O) 3.89 0.09 0.15", "Ga 30 (4 O, was 5 O) 3.90 -0.13 -0.16", "O 167 (InGa2) 3.97 0.02 -0.03"]}, "initial-state_shifts_in_r²SCAN_of_the_cell's_101_O": {"mean_change_from_the_perfect_film_of_the_14_within_4_Å_eV": 0.02, "greatest_eV": {"here": 0.91, "at_the_same_sites_in_the_perfect_film": 0.82}, "number_over_+0.8_eV": {"here": 2, "at_the_same_sites_in_the_perfect_film": 3}}, "rough_addition_to_the_shifts_beside_the_defect_if_it_were_alone,_with_no_background_or_free_carriers,_as_a_point_charge_in_the_film's_calculated_static_permittivity_eV": 0.2, "mean_seconds_for_one_hole_on_16_vCPUs,_with_the_last_two_starting_from_r²SCAN's_orbitals": {"the start in PBEsol": 240, "r²SCAN": 370, "LAK": 464, "HSE06": 2499}, "run_times": ["r²SCAN ground state, with core levels and field gradients, in VASP, 2 runs (174 atoms): 611 to 784 s each on 16 vCPUs (AMD EPYC).", "single points with a core hole in r²SCAN, then LAK, then HSE06, in VASP, 2 runs (174 atoms): 2,902 to 4,244 s each on 16 vCPUs (AMD EPYC).", "LAK ground state, with core levels and field gradients, in VASP (174 atoms): 743 s on 16 vCPUs (Intel Xeon).", "HSE06 ground state, with core levels and field gradients, in VASP (174 atoms): 3,906 s on 16 vCPUs (AMD EPYC)."]}